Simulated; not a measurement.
{"material": "PdS₂ on SnSe₂", "family": "stacked monolayers of unlike semiconductors", "design": {"first": "SnSe2", "second": "PdS2"}, "what": "The band offsets of one monolayer on another. The barrier for an electron is the second sheet's conduction edge less the first's, and for a hole the first's valence edge less the second's. Where a sheet's two faces are of different elements, the one named last faces the other sheet. A polar sheet's free structure may be given either way up. No sheet's stability was tested. Structures are Cartesian, in Å.", "method": "The programs are VASP 6.6.1 (our patched build r9) and our DFT code, both without spin polarisation. Each free sheet is relaxed in r²SCAN+rVV10 in VASP, within its structure type, after a rough relaxation in PBEsol. Its band edges against the vacuum are from HSE06 in VASP, plus a shift by spin–orbit coupling. Its r²SCAN edges, which are given for comparison, are also VASP's, without the coupling. For SnSe₂, the spin–orbit shift is from r²SCAN in VASP. For PdS₂, the spin–orbit shift is from r²SCAN in VASP. A slightly strained common cell gives the spacing, the binding and the dipole that joining makes, which is added to the offsets. The stack is relaxed in r²SCAN+rVV10 in VASP, with no dipole correction, and then in our DFT code, with a dipole correction, to forces of 0.03 eV/Å. Its binding and dipole are from single points in r²SCAN+rVV10 in our DFT code, with a dipole correction and without spin–orbit coupling. The common cell stands for a twisted or incommensurate stack, on which the spacing and binding depend. The sheets' mixing of states and screening of each other are left out, as are excitons, and an alloy is one ordered cell. The check against measurements used only VASP, with spin–orbit shifts from r²SCAN, so the steps in our DFT code are untested against measurement.", "check_against_measurements": {"summary": "No barrier for electrons was scored against a measurement in this family. Five between dichalcogenides of Mo, W or Pt were missed by 0.07 eV on average (Baranowski 2017, Li 2021, Catanzaro 2023, Zhao 2024, Zhang 2025). The one that was found for another sheet, from MoS₂ into BN, is converted from two measurements for holes that disagree (Xing 2020, Huberich 2026), and the calculation is 1.3 eV under their mean. The barrier for holes failed its check, mostly through doubtful measurements that it missed by up to 2.8 eV, as from WSe₂ into SnS₂ (Zribi 2019). It was 0.4 to 0.5 eV too small into BN from three dichalcogenides (Ulstrup 2019, Sushko 2020, Magorrian 2022), and 0.4 too large from MoSe₂ into PbI₂ (Xiao 2020). From WS₂ into GaS it is 0.97 eV, against 0.58 for stoichiometric GaS and 0.92 for a sulphur-poor film (Lu 2021). The least change below is a guess from those misses. No binding energy was checked.", "properties": {"barrier for electrons": {"bar": "unchecked", "least_change_taken_as_resolved": "0.6 eV"}}, "failed": {"barrier for holes": "an error in a change of 1.12 eV, against a bar of 0.35 and 1.07 for predicting no change, mostly through three doubtful measurements among nine"}}, "caution": "Some of these results are doubtful; see the notes after them.", "first": {"name": "SnSe2", "formula": "SnSe2", "structure_type": "octahedra, like CdI₂", "edges_against_the_facing_vacuum_eV": {"r2SCAN": {"valence": -6.34, "conduction": -5.214}, "HSE06": {"valence": -6.574, "conduction": -5.08}, "HSE06_with_spin_orbit_shift": {"valence": -6.52, "conduction": -5.068}}, "edges_in_this_cell's_zone": ["Γ", "M"], "gap_eV": 1.452, "least_direct_gap_eV": 1.83, "vacuum_rise_from_far_to_facing_side_eV": -0.0, "before_relaxing": {"symbols": ["Se", "Sn", "Se"], "cell": [[3.7037, 0.0, 0.0], [-1.85185, 3.207498, 0.0], [0.0, 0.0, 16.922763]], "positions": [[-0.0, 2.138332, 7.0], [0.0, 0.0, 8.461381], [1.85185, 1.069166, 9.922763]]}, "relaxed": {"symbols": ["Se", "Sn", "Se"], "cell": [[3.819432, 0.0, 0.0], [-1.909716, 3.307725, 0.0], [0.0, 0.0, 17.158352]], "positions": [[-0.0, 2.20515, 7.0], [-0.0, 0.0, 8.579176], [1.909716, 1.102575, 10.158352]]}}, "second": {"name": "PdS2", "formula": "PdS2", "structure_type": "pentagons, like PdSe₂", "edges_against_the_facing_vacuum_eV": {"r2SCAN": {"valence": -5.717, "conduction": -4.298}, "HSE06": {"valence": -6.219, "conduction": -3.982}, "HSE06_with_spin_orbit_shift": {"valence": -6.212, "conduction": -3.998}}, "edges_in_this_cell's_zone": ["0.41 Å⁻¹ from Γ", "0.81 Å⁻¹ from Γ"], "gap_eV": 2.214, "least_direct_gap_eV": 2.674, "vacuum_rise_from_far_to_facing_side_eV": -0.0, "before_relaxing": {"symbols": ["Pd", "Pd", "S", "S", "S", "S"], "cell": [[5.4168, 0.0, 0.0], [0.0, 5.5388, 0.0], [0.0, 0.0, 15.3176]], "positions": [[0.0, 0.0, 7.6588], [2.7084, 2.7694, 7.6588], [2.112552, -0.636962, 7.0], [-2.112552, 0.636962, 8.3176], [0.595848, 2.132438, 7.0], [-0.595848, -2.132438, 8.3176]]}, "relaxed": {"symbols": ["Pd", "Pd", "S", "S", "S", "S"], "cell": [[5.40475, 0.0, 0.0], [0.0, 5.522563, 0.0], [0.0, 0.0, 15.2937]], "positions": [[0.0, 0.0, 7.64685], [2.702375, 2.761282, 7.64685], [2.150235, 4.914822, 7.0], [3.254515, 0.607741, 8.2937], [0.55214, 2.15354, 7.0], [4.85261, 3.369023, 8.2937]]}}, "alignment": "type II, with electrons in SnSe₂ and holes in PdS₂, 1.19 eV apart", "barriers_from_first_into_second_eV": {"electron": 1.019, "hole": -0.257}, "stack": {"principal_strains": [[0.0072, -0.0146], [0.0153, -0.007]], "spacing_A": 3.128, "rigid_binding_meV_per_A2": 15.48, "rise_of_second_sheet_by_the_dipole_eV": -0.051, "before_relaxing": {"symbols": ["Se", "Sn", "Se", "Se", "Sn", "Se", "Se", "Sn", "Se", "Se", "Sn", "Se", "Se", "Sn", "Se", "Se", "Sn", "Se", "Se", "Sn", "Se", "Se", "Sn", "Se", "Se", "Sn", "Se", "Se", "Sn", "Se", "Se", "Sn", "Se", "Se", "Sn", "Se", "Pd", "Pd", "S", "S", "S", "S", "Pd", "Pd", "S", "S", "S", "S", "Pd", "Pd", "S", "S", "S", "S", "Pd", "Pd", "S", "S", "S", "S", "Pd", "Pd", "S", "S", "S", "S"], "cell": [[7.683172, 0.0, 0.0], [3.632138, 19.582869, 0.0], [0.0, 0.0, 21.791052]], "positions": [[7.520268, 15.231121, 7.0], [5.587839, 16.319058, 8.579176], [5.611111, 14.143183, 10.158352], [3.678682, 15.231121, 7.0], [9.429425, 16.319058, 8.579176], [9.452697, 14.143183, 10.158352], [5.634383, 11.967309, 7.0], [3.701954, 13.055246, 8.579176], [3.725226, 10.879372, 10.158352], [9.475969, 11.967309, 7.0], [7.54354, 13.055246, 8.579176], [7.566812, 10.879372, 10.158352], [3.748498, 8.703498, 7.0], [1.816069, 9.791435, 8.579176], [1.839341, 7.61556, 10.158352], [7.590084, 8.703498, 7.0], [5.657655, 9.791435, 8.579176], [5.680927, 7.61556, 10.158352], [5.704199, 5.439686, 7.0], [3.77177, 6.527623, 8.579176], [3.795042, 4.351749, 10.158352], [1.862613, 5.439686, 7.0], [7.613356, 6.527623, 8.579176], [7.636628, 4.351749, 10.158352], [3.818314, 2.175874, 7.0], [1.885885, 3.263812, 8.579176], [1.909157, 1.087937, 10.158352], [7.6599, 2.175874, 7.0], [5.727471, 3.263812, 8.579176], [5.750743, 1.087937, 10.158352], [5.564567, 18.494932, 7.0], [0.0, 0.0, 8.579176], [3.65541, 17.406995, 10.158352], [9.406153, 18.494932, 7.0], [3.841586, 0.0, 8.579176], [7.496996, 17.406995, 10.158352], [7.825614, 15.836296, 14.144202], [7.867504, 11.919721, 14.144202], [9.770047, 10.792552, 14.791052], [5.96496, 13.046891, 13.497352], [8.951816, 13.908905, 14.791052], [6.783191, 9.930538, 13.497352], [4.025917, 11.919722, 14.144202], [4.067807, 8.003147, 14.144202], [5.970351, 6.875978, 14.791052], [2.165263, 9.130317, 13.497352], [5.15212, 9.992331, 14.791052], [2.983494, 6.013964, 13.497352], [7.909393, 8.003148, 14.144202], [7.951283, 4.086574, 14.144202], [2.170654, 2.959404, 14.791052], [6.048739, 5.213743, 13.497352], [9.035595, 6.075758, 14.791052], [6.86697, 2.09739, 13.497352], [4.109696, 4.086574, 14.144202], [4.151586, 0.17, 14.144202], [9.686268, 18.6257, 14.791052], [2.249042, 1.29717, 13.497352], [5.235899, 2.159184, 14.791052], [6.699412, 17.763686, 13.497352], [0.31, 0.17, 14.144202], [3.984028, 15.836295, 14.144202], [5.886572, 14.709126, 14.791052], [9.764656, 16.963465, 13.497352], [5.068341, 17.825479, 14.791052], [2.899715, 13.847112, 13.497352]]}, "relaxed": {"symbols": ["Se", "Sn", "Se", "Se", "Sn", "Se", "Se", "Sn", "Se", "Se", "Sn", "Se", "Se", "Sn", "Se", "Se", "Sn", "Se", "Se", "Sn", "Se", "Se", "Sn", "Se", "Se", "Sn", "Se", "Se", "Sn", "Se", "Se", "Sn", "Se", "Se", "Sn", "Se", "Pd", "Pd", "S", "S", "S", "S", "Pd", "Pd", "S", "S", "S", "S", "Pd", "Pd", "S", "S", "S", "S", "Pd", "Pd", "S", "S", "S", "S", "Pd", "Pd", "S", "S", "S", "S"], "cell": [[7.683172, 0.0, 0.0], [3.632138, 19.582869, 0.0], [0.0, 0.0, 21.78732]], "positions": [[7.721307, 14.976931, 6.862423], [5.786328, 16.052516, 8.453858], [5.818086, 13.895957, 10.029026], [3.865635, 14.961451, 6.884436], [9.630723, 16.04546, 8.472223], [9.629088, 13.873812, 10.040859], [5.825097, 11.614992, 6.973761], [3.901907, 12.785418, 8.494748], [3.930103, 10.704844, 10.226601], [9.693792, 11.620726, 6.957173], [7.744312, 12.793437, 8.448256], [7.791176, 10.718575, 10.190145], [3.95576, 8.363579, 7.203162], [9.701291, 9.536854, 8.684769], [2.014403, 7.44741, 10.394656], [7.771975, 8.372894, 7.184695], [5.859038, 9.533434, 8.721647], [5.881634, 7.435688, 10.434532], [5.894819, 5.16083, 7.345053], [3.97166, 6.266034, 8.913582], [3.990735, 4.056777, 10.505325], [2.072544, 5.17564, 7.327217], [7.807475, 6.270232, 8.879713], [7.864814, 4.082094, 10.487612], [4.025283, 1.988742, 7.24635], [2.088313, 2.985915, 8.882929], [2.107607, 0.699148, 10.296112], [7.845493, 1.986514, 7.252478], [5.929554, 2.979369, 8.921035], [5.941251, 0.700095, 10.339346], [5.760099, 18.301497, 7.000686], [0.195806, -0.284548, 8.661321], [3.86979, 17.053789, 10.119791], [9.611056, 18.298914, 7.011003], [4.045116, -0.281409, 8.649636], [7.704322, 17.051842, 10.10009], [7.587715, 16.163301, 13.944302], [7.627545, 12.238339, 13.990879], [1.841448, 11.093701, 14.616745], [5.707244, 13.362103, 13.425117], [8.679866, 14.230076, 14.634089], [6.537646, 10.26401, 13.34479], [3.782258, 12.226814, 14.031521], [3.825802, 8.315142, 13.997758], [5.741059, 7.224429, 14.672066], [1.924339, 9.438779, 13.316215], [4.894324, 10.289894, 14.639437], [2.769346, 6.299411, 13.481319], [7.66381, 8.32405, 13.958541], [7.719283, 4.4171, 14.110451], [1.928373, 3.278623, 14.79727], [5.795863, 5.506517, 13.470301], [1.084303, 6.419253, 14.702505], [6.634796, 2.458029, 13.447877], [3.871574, 4.385429, 14.142146], [3.914318, 0.499325, 13.968506], [9.456105, 18.943179, 14.580026], [2.006272, 1.687511, 13.421628], [4.98086, 2.434234, 14.726736], [6.476856, 18.105229, 13.292805], [0.073374, 0.505201, 13.97011], [3.753139, 16.166151, 13.97439], [5.661688, 15.064475, 14.654987], [9.530125, 17.278066, 13.302183], [4.824802, 18.154111, 14.571083], [2.691511, 14.17102, 13.418422]]}}, "notes_on_the_results": {"warnings": ["One barrier is too near zero for this method to settle the type of alignment.", "In this cell SnSe₂ ripples by 0.5 Å from crest to trough, in r²SCAN+rVV10. The spacing is between the faces' mean heights, and the binding is against the sheets held in that shape."]}, "run_times": ["relaxation in r²SCAN+rVV10, in our DFT code (66 atoms): 121 s on 16 vCPUs (AMD EPYC).", "single point in r²SCAN+rVV10, in our DFT code (66 atoms): 37 s on 16 vCPUs (AMD EPYC).", "single point in r²SCAN+rVV10, in our DFT code, 2 runs (30 to 36 atoms): 36 to 86 s each on 8 vCPUs (Intel Xeon)."]}